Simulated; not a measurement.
{"formula": "Cm4Si3S12", "space_group": "R3c", "property": "electric field gradients and quadrupole couplings", "method": {"name": "r²SCAN", "program": "dft", "known_error": "In our tests on 74 crystals, none a known magnet or with a U, 83 quadrupole couplings lay typically 10% from the measured ones, but small ones can be far off, and in four salts with nearly degenerate d orbitals Fe's Mössbauer splittings were mostly 1.6 to 3 times too large."}, "notes": ["The gradients are for atoms at rest. Vzz is the tensor's principal value of largest size. A coupling is the size of eQVzz/h, for the isotope's tabulated quadrupole moment Q (Stone, IAEA, INDC(NDS)-0833, 2021). A site's number counts its element's sites in the structure's order.", "Spin–orbit coupling is left out, which can move the gradients at and beside Cm. In our tests it moved some heavy elements' by next to nothing, and Bi's in Bi₂Se₃ by over half.", "The gradients are those of the magnetic state, whose order, uneven filling of the orbitals or slight distortion can give a site a gradient or an asymmetry that the structure's symmetry forbids. Where it makes a site's atoms differ, the largest is given. An NQR line leaves out the hyperfine field of that order, which would split it.", "The remaining notes are on the crystal's structure and ground state.", "Nearly all the compounds of Cm from which the hull is built are copies of like elements' compounds, so a missing competing phase is likelier than usual.", "The gap in r²SCAN is typically 20 to 30% too narrow, by our tests.", "With spin–orbit coupling a gap in r²SCAN is usually too narrow, so it needn't be nearer the real one than the gap without.", "r²SCAN can choose the wrong magnetic order, or give one to a crystal that really has none."], "caution": "Some of these results are doubtful; see the notes after them.", "structure": {"cell": {"a": 19.104, "c": 7.869}, "sites": [["Cm", "6a", 0, 0, 0], ["Cm", "18b", 0.005, 0.2332, 0.2121], ["Si", "18b", 0.1474, 0.4673, 0.3275], ["S", "18b", 0, 0.2679, 0.8569], ["S", "18b", 0.0847, 0.2025, 0.5093], ["S", "18b", 0.1247, 0.0617, 0.7491], ["S", "18b", 0.1519, 0.3802, 0.1694]], "relaxed_in": "r²SCAN", "starting_structure": "a guess, made by putting other elements into another crystal's structure, with its cell estimated from like compounds, by learned potentials and a fit to DFT's volumes"}, "values": {"sites": {"Cm1": {"Vzz_1e21_V_per_m2": null}, "Cm2": {"Vzz_1e21_V_per_m2": null}, "Si": {"Vzz_1e21_V_per_m2": 2.01, "asymmetry": 0.77}, "S1": {"Vzz_1e21_V_per_m2": 11.7, "asymmetry": 0.44, "Vzz_axis": "towards a neighbouring Si", "isotope": "33S", "quadrupole_coupling_size_MHz": 19.6, "highest_NQR_line_MHz": 10.1}, "S2": {"Vzz_1e21_V_per_m2": 9.38, "asymmetry": 0.48, "Vzz_axis": "towards a neighbouring Si", "isotope": "33S", "quadrupole_coupling_size_MHz": 15.7, "highest_NQR_line_MHz": 8.17}, "S3": {"Vzz_1e21_V_per_m2": 9.01, "asymmetry": 0.23, "Vzz_axis": "towards a neighbouring Si", "isotope": "33S", "quadrupole_coupling_size_MHz": 15.1, "highest_NQR_line_MHz": 7.62}, "S4": {"Vzz_1e21_V_per_m2": 8.8, "asymmetry": 0.4, "Vzz_axis": "towards a neighbouring Si", "isotope": "33S", "quadrupole_coupling_size_MHz": 14.8, "highest_NQR_line_MHz": 7.58}}}, "ground_state": {"method": "r²SCAN", "program": "dft", "energy_above_hull_meV_per_atom": 12, "magnetic_order": "antiferromagnetic", "kind_of_order_is_decided_in_this_method": false}, "notes_on_the_results": {"notes": ["In 10²¹ V/m², Vzz comes out as −23.3 (asymmetry 0.00) at Cm1 and +28.5 (asymmetry 0.89) at Cm2. That isn't given as a value, since the f shell may be partly filled, and this calculation can't be relied on for which of its orbitals are filled.", "By Löwdin's projections, S1's p orbital along the axis of Vzz holds 1.34 electrons, and the two across it 1.68 each on average; S2's p orbital along the axis of Vzz holds 1.37 electrons, and the two across it 1.66 each on average; S3's p orbital along the axis of Vzz holds 1.38 electrons, and the two across it 1.64 each on average. These counts move charge from anions to cations, so they compare only between sites with like neighbours, and to about 0.03 electron. In our tests such counts followed large changes of a gradient, but not always those of about 10%.", "Where the asymmetry is near 1, Vzz's sign and axis say little.", "The remaining notes are on the crystal's structure and ground state.", "The crystal lies 12 meV per atom above another structure of this formula, one built by analogy with a form of Gd₄Si₃S₁₂, in space group P2_1/c.", "The magnetic order is undecided, since the lowest states are too close to rank with confidence.", "The ground state's band edges weren't searched for again with spin–orbit coupling, so its gap with that may be too wide."]}, "run_times": {"this_property": ["r²SCAN single point with electric field gradients (38 atoms, 54 k-points, spin-polarised): 4.3 min on 16 vCPUs (Intel Xeon).", "r²SCAN single point (38 atoms, 54 k-points, spin-polarised): 6.4 min on 16 vCPUs (Intel Xeon).", "Together these used 2.9 vCPU-hours."]}}